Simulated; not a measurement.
{"formula": "LaNi2", "space_group": "I4_1/amd", "property": "magnetic moments under pressure", "method": {"name": "r²SCAN, from cells of slightly less and more volume with the shape and atoms relaxed, at 0 K", "program": "dft", "known_error": "In our tests of r²SCAN on three strongly magnetic metals, the net moment's fall with pressure was within 12% of the measured one in two of them, but three times too small in YFe₂, and in 29 crystals whose d ln m/d ln V was 1 or more, another meta-GGA found no magnetic order in half, and typically differed by a factor of two in the rest."}, "caution": "The crystal's structure or ground state is in some doubt; see the notes after the results.", "values": {"log_moment_slope_with_log_volume": 19.7, "hydrostatic_bulk_modulus_GPa": 89.7}, "structure": {"origin_choice": 2, "cell": {"a": 4.023, "c": 14.104}, "sites": [["La", "4a", 0, 0.75, 0.125], ["Ni", "8e", 0, 0.25, 0.2924]], "relaxed_in": "r²SCAN", "starting_structure": "a calculated one from the Alexandria database"}, "ground_state": {"method": "r²SCAN", "program": "dft", "energy_above_hull_meV_per_atom": 22, "magnetic_order": "ferromagnetic", "kind_of_order_is_decided_in_this_method": false}, "notes_on_the_results": {"notes": ["With 2% less and more volume (steps of 0.02 in ln V), and the shape and atoms relaxed, in the same magnetic order, the pressure changes by +1.85 and −1.73 GPa, which is a bulk modulus of 89.7 GPa. Each 1% of volume changes a by 0.43% and c by 0.15%.", "The integral of the spin density's size, which is 0.12 μB per atom, changes by −47.44% when squeezed and by +31.19% when stretched, so d ln m/d ln V is 19.66. The net moment changes by −0.094 and +0.059 μB per formula unit.", "The remaining notes are on the crystal's structure and ground state.", "The magnetic order is undecided, since the lowest states are too close to rank with confidence. DFT often gives a metal weak moments that the real one lacks, so this one's may not be real."]}, "run_times": {"this_property": ["r²SCAN relaxation in a fixed cell, 5 runs (6 atoms, 800 k-points, spin-polarised): from 14 s (1 step) to 28 s (3 steps) on 16 vCPUs (Intel Xeon), summing to 1.9 min."]}}